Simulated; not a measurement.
{"material": "Al₀.₆₈₇₅Ga₀.₃₁₂₅N/Al₀.₄₃₇₅Ga₀.₅₆₂₅N on Al₀.₆₂₅Ga₀.₃₇₅N(0001)", "family": "junctions of wurtzite nitrides and oxides", "design": {"substrate": "Al0.625Ga0.375N", "face": "0001", "first": "Al0.6875Ga0.3125N", "second": "Al0.4375Ga0.5625N"}, "junction": "Al₀.₆₈₇₅Ga₀.₃₁₂₅N/Al₀.₄₃₇₅Ga₀.₅₆₂₅N on Al₀.₆₂₅Ga₀.₃₇₅N(0001)", "substrate": "Al0.625Ga0.375N", "face": "0001", "method": "VASP. Each layer is strained to the substrate's lattice and relaxed in r²SCAN+rVV10. Its band edges are HSE06's, plus the shift that spin–orbit coupling gives the valence edge in r²SCAN. A superlattice of the two, relaxed in r²SCAN, lines them up. An alloy's conduction edge is the centre of its lowest unfolded valley.", "check_against_measurements": {"summary": "Against ten measured wurtzite junctions, all with GaN or ZnO as one side, changes in the barrier for holes were worse than predicting none. That comes from ScAlN on GaN, which missed a second-hand value (Jin et al., 2020, as quoted by Lonergan et al., 2026) by 0.79 eV. Our DFT code gives the same barrier within 0.01, and the cause is unchecked. Scandium was left out of these rules after that was seen. The other nine missed by 0.07 on average, where their measured barriers average only 0.11 and none is over 0.25, so they miss the bar too. Of four barriers for electrons, two came out at about half the measured value, and one at over twice it. Larger barriers are unchecked, and the gaps weren't scored.", "properties": {"barrier for electrons": {"bar": "missed, with only four measured junctions against the six needed, which were 0.18 eV off on barriers that average 0.33", "least_change_taken_as_resolved": "0.35 eV"}, "barrier for holes": {"bar": "missed, with an error in a change of 0.25 eV, or 0.09 without one junction with scandium, where predicting no change has 0.17 and the bar is half of that", "least_change_taken_as_resolved": "0.35 eV"}}, "failed": {"barrier for holes, counting one junction with scandium, which was then left out of the family": "an error in a change of 0.25 eV, against a bar of 0.09 and 0.17 for predicting no change"}}, "limits": "The atoms are at rest and the interfaces abrupt. Each layer is taken as coherent and uniform, whether or not it could be grown so. This method's gaps are mostly too small, by up to about 0.3 eV in cubic III–V compounds, 0.5 in cubic II–VI ones and 0.9 in ZnO, so it can close a narrow gap that is really open. On this polar face the layers' polarisation gives them fields. The barriers are the steps at the interfaces, without those. An alloy's small cell can split its top valence bands without any strain, which lifts its valence edge. The small cell also mixes the valleys, so the conduction edge can lie 0.3 eV above the cell's lowest level, and is then uncertain by about 0.1. The line-up is the mean over two cuts of the alloy's cell, of which the first is shown.", "definition": "A barrier is the step in energy that a carrier meets in passing from the first layer into the second, as the mean of the superlattice's two interfaces. For electrons it is the second layer's conduction edge less the first's, and for holes the first layer's valence edge less the second's.", "barriers_eV": {"HSE06": {"electrons": -0.341, "holes": -0.182}, "HSE06 with spin–orbit coupling": {"electrons": -0.341, "holes": -0.18}}, "alignment_as_calculated": "of type I, with both carriers in the second layer, though its smaller barrier is near enough to zero for the method's error to change the type", "fields_along_0001_in_the_superlattices_layers_MV_per_cm": [1.1, -1.8], "first_layer": {"material": "Al0.6875Ga0.3125N", "cell": "one special quasirandom structure of 32 atoms", "unstrained_a_by_Vegards_law_A": 3.127, "mean_strain_in_plane_percent": 0.16, "strain_along_growth_axis_percent": 0.07, "mean_tensile_stress_in_plane_GPa": 1.0, "mean_bond_lengths_A": {"Al–N": 1.894, "Ga–N": 1.943}, "band_gap_eV": {"HSE06": 4.737, "HSE06 with spin–orbit coupling": 4.735}, "HSE06_valleys_above_conduction_edge_eV": {"Γ": [0.0], "U": [1.22, 1.22, 1.22], "K": [1.58], "M": [2.0, 2.02, 2.01]}, "r2SCAN_splitting_of_top_two_valence_bands_by_strain_and_the_cells_low_symmetry_eV": 0.019, "structure_before_relaxing": {"cell_A": [[6.264, 0.0, 0.0], [-3.132, 5.425, 0.0], [0.0, 0.0, 10.062]], "symbols": ["Al", "N", "Al", "N", "Al", "N", "Ga", "N", "Al", "N", "Al", "N", "Al", "N", "Ga", "N", "Al", "N", "Ga", "N", "Al", "N", "Ga", "N", "Ga", "N", "Al", "N", "Al", "N", "Al", "N"], "positions_A": [[0.0, 1.808, 1.258], [0.0, 1.808, 3.144], [1.566, 0.904, 3.773], [1.566, 0.904, 0.629], [0.0, 1.808, 6.289], [0.0, 1.808, 8.176], [1.566, 0.904, 8.805], [1.566, 0.904, 5.66], [-1.566, 4.521, 1.258], [-1.566, 4.521, 3.144], [0.0, 3.617, 3.773], [0.0, 3.617, 0.629], [-1.566, 4.521, 6.289], [-1.566, 4.521, 8.176], [0.0, 3.617, 8.805], [0.0, 3.617, 5.66], [3.132, 1.808, 1.258], [3.132, 1.808, 3.144], [4.698, 0.904, 3.773], [4.698, 0.904, 0.629], [3.132, 1.808, 6.289], [3.132, 1.808, 8.176], [4.698, 0.904, 8.805], [4.698, 0.904, 5.66], [1.566, 4.521, 1.258], [1.566, 4.521, 3.144], [3.132, 3.617, 3.773], [3.132, 3.617, 0.629], [1.566, 4.521, 6.289], [1.566, 4.521, 8.176], [3.132, 3.617, 8.805], [3.132, 3.617, 5.66]]}, "structure_after_relaxing": {"cell_A": [[6.264, 0.0, 0.0], [-3.132, 5.425, 0.0], [0.0, 0.0, 10.079]], "symbols": ["Al", "N", "Al", "N", "Al", "N", "Ga", "N", "Al", "N", "Al", "N", "Al", "N", "Ga", "N", "Al", "N", "Ga", "N", "Al", "N", "Ga", "N", "Ga", "N", "Al", "N", "Al", "N", "Al", "N"], "positions_A": [[0.004, 1.809, 1.269], [0.034, 1.83, 3.163], [1.568, 0.904, 3.765], [1.566, 0.901, 0.699], [0.007, 1.81, 6.26], [0.006, 1.808, 8.143], [1.566, 0.9, 8.812], [1.569, 0.903, 5.666], [-1.571, 4.518, 1.267], [-1.569, 4.519, 3.174], [-0.006, 3.616, 3.776], [-0.036, 3.597, 0.676], [-1.569, 4.521, 6.26], [-1.602, 4.504, 8.154], [-0.006, 3.617, 8.801], [-0.002, 3.618, 5.675], [3.13, 1.815, 1.256], [3.097, 1.833, 3.152], [4.695, 0.912, 3.783], [4.7, 0.943, 0.682], [3.125, 1.813, 6.274], [3.126, 1.848, 8.166], [4.697, 0.907, 8.798], [4.695, 0.905, 5.735], [1.574, 4.514, 1.262], [1.568, 4.481, 3.211], [3.138, 3.614, 3.779], [3.172, 3.597, 0.619], [1.568, 4.512, 6.272], [1.6, 4.498, 8.171], [3.136, 3.616, 8.797], [3.134, 3.614, 5.672]]}}, "second_layer": {"material": "Al0.4375Ga0.5625N", "cell": "one special quasirandom structure of 32 atoms", "unstrained_a_by_Vegards_law_A": 3.147, "mean_strain_in_plane_percent": -0.48, "strain_along_growth_axis_percent": 0.39, "mean_tensile_stress_in_plane_GPa": -2.0, "mean_bond_lengths_A": {"Al–N": 1.889, "Ga–N": 1.94}, "band_gap_eV": {"HSE06": 4.214, "HSE06 with spin–orbit coupling": 4.214}, "HSE06_valleys_above_conduction_edge_eV": {"Γ": [0.0], "U": [1.52, 1.52, 1.52], "K": [2.02], "M": [2.42, 2.4, 2.42]}, "r2SCAN_splitting_of_top_two_valence_bands_by_strain_and_the_cells_low_symmetry_eV": 0.019, "structure_before_relaxing": {"cell_A": [[6.264, 0.0, 0.0], [-3.132, 5.425, 0.0], [0.0, 0.0, 10.207]], "symbols": ["Al", "N", "Al", "N", "Ga", "N", "Ga", "N", "Al", "N", "Al", "N", "Ga", "N", "Ga", "N", "Ga", "N", "Ga", "N", "Al", "N", "Ga", "N", "Ga", "N", "Al", "N", "Ga", "N", "Al", "N"], "positions_A": [[0.0, 1.808, 1.276], [0.0, 1.808, 3.19], [1.566, 0.904, 3.828], [1.566, 0.904, 0.638], [0.0, 1.808, 6.38], [0.0, 1.808, 8.293], [1.566, 0.904, 8.931], [1.566, 0.904, 5.742], [-1.566, 4.521, 1.276], [-1.566, 4.521, 3.19], [0.0, 3.617, 3.828], [0.0, 3.617, 0.638], [-1.566, 4.521, 6.38], [-1.566, 4.521, 8.293], [0.0, 3.617, 8.931], [0.0, 3.617, 5.742], [3.132, 1.808, 1.276], [3.132, 1.808, 3.19], [4.698, 0.904, 3.828], [4.698, 0.904, 0.638], [3.132, 1.808, 6.38], [3.132, 1.808, 8.293], [4.698, 0.904, 8.931], [4.698, 0.904, 5.742], [1.566, 4.521, 1.276], [1.566, 4.521, 3.19], [3.132, 3.617, 3.828], [3.132, 3.617, 0.638], [1.566, 4.521, 6.38], [1.566, 4.521, 8.293], [3.132, 3.617, 8.931], [3.132, 3.617, 5.742]]}, "structure_after_relaxing": {"cell_A": [[6.264, 0.0, 0.0], [-3.132, 5.425, 0.0], [0.0, 0.0, 10.218]], "symbols": ["Al", "N", "Al", "N", "Ga", "N", "Ga", "N", "Al", "N", "Al", "N", "Ga", "N", "Ga", "N", "Ga", "N", "Ga", "N", "Al", "N", "Ga", "N", "Ga", "N", "Al", "N", "Ga", "N", "Al", "N"], "positions_A": [[0.005, 1.809, 1.292], [0.035, 1.824, 3.186], [1.565, 0.901, 3.81], [1.533, 0.883, 0.688], [0.009, 1.812, 6.364], [0.003, 1.812, 8.302], [1.569, 0.904, 8.949], [1.602, 0.92, 5.707], [-1.572, 4.519, 1.29], [-1.572, 4.52, 3.197], [-0.006, 3.615, 3.796], [-0.036, 3.598, 0.7], [-1.567, 4.52, 6.364], [-1.599, 4.502, 8.314], [-0.007, 3.618, 8.963], [-0.002, 3.618, 5.684], [3.13, 1.817, 1.285], [3.098, 1.831, 3.229], [4.7, 0.908, 3.83], [4.731, 0.926, 0.67], [3.124, 1.813, 6.367], [3.124, 1.849, 8.27], [4.691, 0.909, 8.935], [4.664, 0.922, 5.777], [1.576, 4.516, 1.284], [1.573, 4.482, 3.234], [3.139, 3.617, 3.825], [3.172, 3.636, 0.608], [1.567, 4.509, 6.374], [1.594, 4.497, 8.33], [3.134, 3.612, 8.933], [3.134, 3.577, 5.713]]}}, "superlattice_before_relaxing": {"cell_A": [[6.264, 0.0, 0.0], [-3.132, 5.425, 0.0], [0.0, 0.0, 30.446]], "symbols": ["Al", "N", "Al", "N", "Al", "N", "Ga", "N", "Al", "N", "Al", "N", "Al", "N", "Ga", "N", "Al", "N", "Ga", "N", "Al", "N", "Ga", "N", "Ga", "N", "Al", "N", "Al", "N", "Al", "N", "Al", "N", "Al", "N", "Al", "N", "Al", "N", "Al", "N", "Ga", "N", "Ga", "N", "Al", "N", "Al", "N", "Al", "N", "Ga", "N", "Ga", "N", "Al", "N", "Al", "N", "Ga", "N", "Ga", "N", "Ga", "N", "Ga", "N", "Al", "N", "Ga", "N", "Ga", "N", "Al", "N", "Ga", "N", "Al", "N", "Al", "N", "Al", "N", "Al", "N", "Al", "N", "Ga", "N", "Ga", "N", "Ga", "N", "Al", "N"], "positions_A": [[0.004, 1.809, 1.269], [0.034, 1.83, 3.163], [1.568, 0.904, 3.765], [1.566, 0.901, 0.699], [0.007, 1.81, 6.26], [0.006, 1.808, 8.143], [1.566, 0.9, 8.812], [1.569, 0.903, 5.666], [-1.571, 4.518, 1.267], [-1.569, 4.519, 3.174], [-0.006, 3.616, 3.776], [-0.036, 3.597, 0.676], [-1.569, 4.521, 6.26], [-1.602, 4.504, 8.154], [-0.006, 3.617, 8.801], [-0.002, 3.618, 5.675], [3.13, 1.815, 1.256], [3.097, 1.833, 3.152], [4.695, 0.912, 3.783], [4.7, 0.943, 0.682], [3.125, 1.813, 6.274], [3.126, 1.848, 8.166], [4.697, 0.907, 8.798], [4.695, 0.905, 5.735], [1.574, 4.514, 1.262], [1.568, 4.481, 3.211], [3.138, 3.614, 3.779], [3.172, 3.597, 0.619], [1.568, 4.512, 6.272], [1.6, 4.498, 8.171], [3.136, 3.616, 8.797], [3.134, 3.614, 5.672], [0.004, 1.809, 11.348], [0.034, 1.83, 13.242], [1.568, 0.904, 13.844], [1.566, 0.901, 10.778], [-1.571, 4.518, 11.347], [-1.569, 4.519, 13.253], [-0.006, 3.616, 13.856], [-0.036, 3.597, 10.756], [3.13, 1.815, 11.335], [3.097, 1.833, 13.231], [4.695, 0.912, 13.862], [4.7, 0.943, 10.761], [1.574, 4.514, 11.341], [1.568, 4.481, 13.29], [3.138, 3.614, 13.859], [3.172, 3.597, 10.698], [0.005, 1.809, 16.411], [0.035, 1.824, 18.305], [1.565, 0.901, 18.929], [1.533, 0.883, 15.807], [0.009, 1.812, 21.482], [0.003, 1.812, 23.421], [1.569, 0.904, 24.068], [1.602, 0.92, 20.826], [-1.572, 4.519, 16.409], [-1.572, 4.52, 18.316], [-0.006, 3.615, 18.915], [-0.036, 3.598, 15.819], [-1.567, 4.52, 21.483], [-1.599, 4.502, 23.432], [-0.007, 3.618, 24.082], [-0.002, 3.618, 20.803], [3.13, 1.817, 16.404], [3.098, 1.831, 18.348], [4.7, 0.908, 18.949], [4.731, 0.926, 15.789], [3.124, 1.813, 21.486], [3.124, 1.849, 23.389], [4.691, 0.909, 24.054], [4.664, 0.922, 20.895], [1.576, 4.516, 16.403], [1.573, 4.482, 18.352], [3.139, 3.617, 18.944], [3.172, 3.636, 15.727], [1.567, 4.509, 21.493], [1.594, 4.497, 23.449], [3.134, 3.612, 24.052], [3.134, 3.577, 20.832], [0.005, 1.809, 26.629], [0.035, 1.824, 28.523], [1.565, 0.901, 29.147], [1.533, 0.883, 26.024], [-1.572, 4.519, 26.627], [-1.572, 4.52, 28.534], [-0.006, 3.615, 29.133], [-0.036, 3.598, 26.037], [3.13, 1.817, 26.622], [3.098, 1.831, 28.566], [4.7, 0.908, 29.167], [4.731, 0.926, 26.007], [1.576, 4.516, 26.621], [1.573, 4.482, 28.57], [3.139, 3.617, 29.162], [3.172, 3.636, 25.944]]}, "superlattice_after_relaxing": {"cell_A": [[6.264, 0.0, 0.0], [-3.132, 5.425, 0.0], [0.0, 0.0, 30.446]], "symbols": ["Al", "N", "Al", "N", "Al", "N", "Ga", "N", "Al", "N", "Al", "N", "Al", "N", "Ga", "N", "Al", "N", "Ga", "N", "Al", "N", "Ga", "N", "Ga", "N", "Al", "N", "Al", "N", "Al", "N", "Al", "N", "Al", "N", "Al", "N", "Al", "N", "Al", "N", "Ga", "N", "Ga", "N", "Al", "N", "Al", "N", "Al", "N", "Ga", "N", "Ga", "N", "Al", "N", "Al", "N", "Ga", "N", "Ga", "N", "Ga", "N", "Ga", "N", "Al", "N", "Ga", "N", "Ga", "N", "Al", "N", "Ga", "N", "Al", "N", "Al", "N", "Al", "N", "Al", "N", "Al", "N", "Ga", "N", "Ga", "N", "Ga", "N", "Al", "N"], "positions_A": [[0.011, 1.814, 1.245], [0.038, 1.833, 3.141], [1.567, 0.904, 3.753], [1.564, 0.901, 0.631], [0.006, 1.81, 6.254], [0.004, 1.807, 8.138], [1.566, 0.9, 8.81], [1.568, 0.903, 5.654], [-1.565, 4.522, 1.242], [-1.565, 4.522, 3.152], [-0.007, 3.616, 3.767], [-0.041, 3.595, 0.611], [-1.57, 4.521, 6.253], [-1.603, 4.503, 8.148], [-0.006, 3.616, 8.799], [-0.003, 3.617, 5.665], [3.122, 1.812, 1.239], [3.093, 1.831, 3.134], [4.696, 0.913, 3.764], [4.701, 0.944, 0.686], [3.124, 1.814, 6.265], [3.126, 1.848, 8.159], [4.696, 0.906, 8.8], [4.695, 0.905, 5.72], [1.564, 4.509, 1.246], [1.564, 4.479, 3.195], [3.138, 3.614, 3.76], [3.172, 3.599, 0.622], [1.568, 4.512, 6.264], [1.6, 4.497, 8.164], [3.135, 3.615, 8.797], [3.134, 3.614, 5.655], [0.004, 1.809, 11.352], [0.036, 1.83, 13.244], [1.562, 0.899, 13.857], [1.566, 0.901, 10.777], [-1.571, 4.517, 11.349], [-1.567, 4.519, 13.254], [-0.012, 3.612, 13.871], [-0.037, 3.596, 10.755], [3.128, 1.814, 11.346], [3.094, 1.83, 13.245], [4.7, 0.912, 13.872], [4.698, 0.942, 10.765], [1.571, 4.512, 11.351], [1.565, 4.478, 13.305], [3.142, 3.615, 13.867], [3.17, 3.595, 10.701], [0.012, 1.812, 16.402], [0.041, 1.827, 18.304], [1.566, 0.9, 18.932], [1.53, 0.88, 15.763], [0.009, 1.812, 21.487], [0.004, 1.813, 23.432], [1.571, 0.905, 24.077], [1.602, 0.921, 20.833], [-1.565, 4.522, 16.399], [-1.567, 4.523, 18.314], [-0.005, 3.615, 18.919], [-0.04, 3.595, 15.774], [-1.567, 4.52, 21.486], [-1.599, 4.503, 23.443], [-0.005, 3.62, 24.088], [-0.002, 3.618, 20.81], [3.12, 1.811, 16.405], [3.096, 1.829, 18.353], [4.703, 0.909, 18.944], [4.732, 0.925, 15.819], [3.125, 1.814, 21.488], [3.126, 1.85, 23.399], [4.692, 0.91, 24.065], [4.665, 0.923, 20.899], [1.567, 4.509, 16.403], [1.57, 4.48, 18.358], [3.141, 3.618, 18.938], [3.172, 3.635, 15.753], [1.569, 4.51, 21.493], [1.597, 4.498, 23.458], [3.135, 3.613, 24.061], [3.136, 3.577, 20.833], [0.007, 1.811, 26.64], [0.04, 1.828, 28.537], [1.562, 0.899, 29.168], [1.535, 0.885, 26.04], [-1.569, 4.521, 26.637], [-1.569, 4.523, 28.548], [-0.009, 3.614, 29.159], [-0.035, 3.6, 26.05], [3.13, 1.818, 26.641], [3.097, 1.832, 28.593], [4.706, 0.912, 29.182], [4.732, 0.927, 26.027], [1.576, 4.516, 26.638], [1.571, 4.481, 28.598], [3.144, 3.621, 29.179], [3.172, 3.637, 25.962]]}, "run_times": ["r²SCAN+rVV10 relaxation of a strained layer in VASP, 2 runs (32 atoms): 875 to 1,124 s each on 16 vCPUs (AMD EPYC).", "r²SCAN and HSE06 levels of a strained layer in VASP, 2 runs (32 atoms): 1,519 to 1,528 s each on 16 vCPUs (AMD EPYC).", "r²SCAN levels of a strained layer, without and with spin–orbit coupling, in VASP, 2 runs (32 atoms): 692 to 738 s each on 16 vCPUs (AMD EPYC, Intel Xeon).", "r²SCAN relaxation of the superlattice in VASP, 2 runs (96 atoms): 645 to 771 s each on 60 vCPUs (Intel Xeon)."]}